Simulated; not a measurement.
{"formula": "Na2ZnSi2O6", "space_group": "Fdd2", "property": "electronic permittivity and Born charges", "method": {"name": "HSE06 perturbation theory, with the ions held, on the structure from r²SCAN", "program": "dft", "known_error": "In our tests of HSE06 on 19 crystals without moments, the electronic permittivity was typically 2% from the measured one, and at worst 35% too low."}, "notes": ["The indices and the reflectance, at normal incidence, hold well below the gap and above the vibrations, and the polarisability is by Clausius and Mossotti's relation. A single permittivity is a mean over directions, and the single index and the reflectance follow from the mean electronic permittivity. The principal indices are listed lowest first, and the birefringence is their spread.", "Tensors have x along a and y in the plane of a and b, and a Born tensor is that of the atom at its site's listed position, with a row for each direction of the field. An element's sites are numbered in the structure's order.", "The structure's stability wasn't tested in HSE06.", "The remaining notes are on the crystal's structure and ground state.", "The gap in r²SCAN is typically 20 to 30% too narrow, by our tests."], "structure": {"cell": {"a": 7.11, "b": 21.394, "c": 7.393}, "sites": [["Na", "16b", 0.0178, 0.1726, 0], ["Zn", "8a", 0, 0, 0.0242], ["Si", "16b", 0.0357, 0.1668, 0.548], ["O", "16b", 0.0275, 0.2677, 0.1326], ["O", "16b", 0.0473, 0.4216, 0.6524], ["O", "16b", 0.0963, 0.1184, 0.7143]], "relaxed_in": "r²SCAN", "starting_structure": "a measured one from the Crystallography Open Database"}, "values": {"electronic_permittivity": 2.43, "refractive_index": 1.56, "principal_refractive_indices": [1.557, 1.559, 1.562], "birefringence": 0.005, "reflectance_below_the_gap": 0.048, "electronic_polarisability_Å3_per_formula_unit": 10.8, "electronic_permittivity_tensor": [[2.43, 0, 0], [0, 2.42, 0], [0, 0, 2.44]], "born_charges_e": [{"site": "Na", "mean": 1.09, "tensor": [[1.1, -0.02, 0.02], [-0.03, 1.08, 0.01], [0.01, 0.01, 1.08]]}, {"site": "Zn", "mean": 2.0, "tensor": [[2.0, -0.14, 0], [0.21, 2.07, 0], [0, 0, 1.94]]}, {"site": "Si", "mean": 3.08, "tensor": [[3.08, -0.31, 0.05], [0.31, 3.04, -0.17], [0.03, 0.2, 3.14]]}, {"site": "O1", "mean": -1.69, "tensor": [[-1.62, 0.38, -0.43], [0.34, -1.87, 0.31], [-0.44, 0.38, -1.58]]}, {"site": "O2", "mean": -1.69, "tensor": [[-1.71, 0.13, -0.47], [0.24, -1.61, 0.33], [-0.49, 0.24, -1.76]]}, {"site": "O3", "mean": -1.79, "tensor": [[-1.85, 0.6, -0.5], [0.55, -1.67, 0.63], [-0.49, 0.68, -1.86]]}]}, "ground_state": {"method": "r²SCAN", "program": "dft", "energy_above_hull_meV_per_atom": 0, "magnetic_order": "none"}, "run_times": {"this_property": ["HSE06 single point (22 atoms, 9 k-points): 14 s on 16 vCPUs (AMD EPYC).", "HSE06 DFPT permittivity and Born charges with their ground state (22 atoms, 9 k-points, further k-points of its own for the field's response): 37 s on 16 vCPUs (AMD EPYC).", "Together these used 14 vCPU-minutes."]}}